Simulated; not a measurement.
{"formula": "SrCuTeO5", "space_group": "C2/c", "property": "magnetic ground state among collinear orders", "method": {"name": "r²SCAN", "program": "dft", "known_error": "On insulators without a U in our tests, it told rightly whether a magnet has a net moment or is an antiferromagnet in 124 of 135, missed measured ordered moments by 0.4 μB on average, and gave an order to 9 of 22 that really have none. Its competing phases and elements may have used any of our builds. Put on one zero, their energies agreed within 0.13 meV per atom in nine of ten, but about one magnetic run in fifty ended in another state."}, "notes": ["The moments are spins alone, and a site's is that within a sphere whose radius is about 0.4 of its atom's shortest bond.", "A label such as O2 counts that element's sites, in the structure's order.", "The values with spin–orbit coupling rest on a further run, with no atom moved and the spins started along c. All the others leave it out."], "caution": "Some of these results are doubtful; see the notes after them.", "values": {"magnetic_order": "antiferromagnetic", "kind_of_order_is_decided_in_this_method": true, "net_moment_μB_per_formula_unit": 0.0, "site_moments_μB": {"Cu": [0.65, -0.65], "O2": [0.08, -0.08]}, "with_spin_orbit": {"sizes_of_spin_moments_μB": {"Cu": 0.65}}, "without_it_on_the_same_k_points": {"sizes_of_spin_moments_μB": {"Cu": 0.65}}, "list_of_orders": [{"order": "the ground state's order (spins opposed in none of the Cu–Cu pairs at 4.21 Å and all at 5.02 Å)", "energy_meV_per_magnetic_atom": -4.5}, {"order": "spins opposed in half of the Cu–Cu pairs at 4.21 Å and half at 5.02 Å", "energy_meV_per_magnetic_atom": -3.4}, {"order": "spins opposed in all of the Cu–Cu pairs at 4.21 Å and none at 5.02 Å", "energy_meV_per_magnetic_atom": -3.2}, {"order": "spins opposed in none of the Cu–Cu pairs at 4.21 Å and half at 5.02 Å", "energy_meV_per_magnetic_atom": -2.9}, {"order": "parallel spins", "energy_meV_per_magnetic_atom": 0}]}, "structure": {"cell": {"a": 6.322, "b": 9.508, "c": 7.354, "beta": 108.95}, "sites": [["Sr", "4e", 0, 0.3339, 0.25], ["Cu", "4e", 0, 0.6801, 0.25], ["Te", "4a", 0, 0, 0], ["O", "4e", 0, 0.0691, 0.25], ["O", "8f", 0.0773, 0.1905, 0.5818], ["O", "8f", 0.1882, 0.4559, 0.9381]], "relaxed_in": "r²SCAN", "starting_structure": "a calculated one from the Alexandria database"}, "ground_state": {"method": "r²SCAN", "program": "dft", "energy_above_hull_meV_per_atom": 55}, "notes_on_the_results": {"notes": ["By their coarse meshes of k-points, the list's energies can be several meV off.", "Spins are parallel out to 4.21 Å, and opposed in all of the Cu–Cu pairs at 5.02 Å and in all at 5.71 Å. The spins form alternating (1 0 −1) layers, 2.8 Å apart.", "This is the lowest state found from 11 collinear starts. The list's distances and energies, per Cu, are from rougher runs with fewer k-points, on the structure relaxed from parallel spins. With the full k-points, and relaxed only where that promised a gain, this state lies 4.5 meV per Cu below parallel spins. Relaxing this order promised next to no gain, so its structure is the one to which the parallel start relaxed. The list leaves out further states, from −2.3 up.", "Without a U, the gap in r²SCAN of a compound with moments on an open d shell can be several times too narrow."]}}